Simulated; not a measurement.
{"formula": "C4H9NaO7", "space_group": "P-1", "property": "band gap under pressure", "method": {"name": "r²SCAN+rVV10, from cells of slightly less and more volume with the shape and atoms relaxed, at 0 K", "program": "dft", "known_error": "In our tests of r²SCAN on nine mostly stiff crystals without moments, the gap's dE/d ln V was on average 1.0 eV from the measured one and its dE/dP 7 meV per GPa, though a soft crystal's error per GPa can be many times that."}, "notes": ["Its molecules, chains or layers are only weakly bound to one another, so the modulus, and any slope per GPa, is rough.", "The remaining notes are on the crystal's structure and ground state.", "The gap in r²SCAN+rVV10 is typically 20 to 30% too narrow, by our tests."], "caution": "Some of these results are doubtful; see the notes after them.", "values": {"gap_slope_with_pressure_meV_per_GPa": -38.7, "gap_slope_with_log_volume_eV": 0.75, "least_direct_gap_slope_with_log_volume_eV": 0.89, "hydrostatic_bulk_modulus_GPa": 19.3}, "structure": {"cell": {"a": 5.858, "b": 6.078, "c": 11.143, "alpha": 103.76, "beta": 91.23, "gamma": 99.19}, "sites": [["Na", "2i", 0.2465, 0.4596, 0.0691], ["H", "2i", 0.0928, 0.2479, 0.4947], ["H", "2i", 0.1761, 0.1637, 0.2309], ["H", "2i", 0.1832, 0.8993, 0.0473], ["H", "2i", 0.1801, 0.7894, 0.906], ["H", "2i", 0.2408, 0.3621, 0.8272], ["H", "2i", 0.3644, 0.1642, 0.8366], ["H", "2i", 0.4231, 0.6904, 0.3574], ["H", "2i", 0.432, 0.1593, 0.199], ["H", "2i", 0.4809, 0.2266, 0.4306], ["C", "2i", 0.0571, 0.6888, 0.3503], ["C", "2i", 0.1897, 0.8077, 0.6485], ["C", "2i", 0.2837, 0.7165, 0.4193], ["C", "2i", 0.3385, 0.7643, 0.5413], ["O", "2i", 0.0271, 0.2029, 0.3693], ["O", "2i", 0.0485, 0.6382, 0.2364], ["O", "2i", 0.131, 0.2847, 0.5908], ["O", "2i", 0.1421, 0.7533, 0.9843], ["O", "2i", 0.2781, 0.1572, 0.1621], ["O", "2i", 0.2881, 0.8525, 0.7548], ["O", "2i", 0.3773, 0.3293, 0.8676]], "relaxed_in": "r²SCAN+rVV10", "starting_structure": "a measured one from the Crystallography Open Database"}, "ground_state": {"method": "r²SCAN+rVV10", "program": "dft", "energy_above_hull_meV_per_atom": 103, "band_gap_eV": 3.36, "magnetic_order": "none"}, "notes_on_the_results": {"notes": ["With 2% less and more volume (steps of 0.02 in ln V), and the shape and atoms relaxed, the pressure changes by +0.40 and −0.37 GPa, which is a bulk modulus of 19.3 GPa. Each 1% of volume changes a by 0.35%, b by 0.72% and c by 0.13%, and the angles too.", "The r²SCAN+rVV10 gap changes by −16 meV when squeezed and by +14 meV when stretched, so dE/d ln V is 0.75 eV and dE/dP is −38.7 meV per GPa.", "The least direct gap changes by −19 meV when squeezed and by +17 meV when stretched, so its dE/d ln V is 0.89 eV and its dE/dP is −46.1 meV per GPa.", "A slope of under 1 eV in the volume is within the method's error, so even its sign is unsure."]}, "run_times": {"this_property": ["r²SCAN+rVV10 relaxation in a fixed cell, 11 runs (42 atoms, 108 k-points): from 16 s (1 step) to 63 s (9 steps) on 16 vCPUs (AMD EPYC), summing to 7.5 min.", "r²SCAN+rVV10 single point with band energies, 3 runs (42 atoms, 30 k-points): from 11 s to 13 s (both of those: bands at 42 k-points) on 16 vCPUs (AMD EPYC), summing to 36 s.", "Together these used 2.2 vCPU-hours."]}}